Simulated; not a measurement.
{"formula": "Ba2CaCoV2F14", "space_group": "C2/c", "property": "surface energy and band edges", "of": {"face": "(3 1 0)", "termination": "4 F, with F at 0.17 Å beneath it as cut"}, "method": {"name": "r²SCAN+U (U = 2.3 eV on Co and 1 eV on V) on a slab", "program": "dft"}, "notes": ["The cut breaks 8.9 Ba–F (2.66 to 3.09 Å), 2.5 Ca–F (2.37 to 2.54 Å), 2.5 Co–F (2.03 to 2.16 Å) and 1.3 V–F (1.90 Å) bonds per nm², for the two new faces together.", "In the slab, the orbitals that have a U started from the crystal's own filling. The free atoms were slightly shaken. The outer ions' other fillings weren't searched, and one may lie lower.", "The slab is bare and stoichiometric. A learned potential (PET-OMat) chose its cut and starting positions, from which r²SCAN+U relaxed it.", "The remaining notes are on the crystal's structure and ground state.", "In our tests on five chlorides and bromides, the gap in r²SCAN with a U was up to 1.5 eV too narrow. We have tested no fluoride, whose gap may be several eV too narrow.", "r²SCAN+U can choose the wrong magnetic order, or give one to a crystal that really has none."], "caution": "Some of these results are doubtful; see the notes after them.", "structure": {"cell": {"a": 13.726, "b": 5.357, "c": 14.858, "beta": 91.6}, "sites": [["Ba", "8f", 0.1916, 0.4565, 0.1198], ["Ca", "4e", 0, 0.943, 0.25], ["Co", "4a", 0, 0, 0], ["V", "8f", 0.1187, 0.4983, 0.3764], ["F", "8f", 0.0108, 0.41, 0.6579], ["F", "8f", 0.0567, 0.0874, 0.1206], ["F", "8f", 0.0838, 0.308, 0.4858], ["F", "8f", 0.1238, 0.2046, 0.9529], ["F", "8f", 0.1264, 0.2185, 0.2976], ["F", "8f", 0.1613, 0.2827, 0.7758], ["F", "8f", 0.2498, 0.45, 0.4165]], "relaxed_in": "r²SCAN+U (U = 2.3 eV on Co and 1 eV on V)", "starting_structure": "a calculated one from the Materials Project", "slab": {"atoms": 160, "thickness_A": 13.9, "surface_cell": {"a": 10.57, "b": 14.86, "gamma": 89.0}}}, "values": {"surface_energy_J_per_m2": null, "ionisation_energy_eV": null, "electron_affinity_eV": null}, "ground_state": {"method": "r²SCAN+U", "program": "dft", "energy_above_hull_meV_per_atom": 0, "magnetic_order": "antiferromagnetic"}, "notes_on_the_results": {"notes": ["The slab, or the cell that it's set against, may not have kept the crystal's state of spins and orbitals. So its figures are unreliable, and none is given as a value."], "on_the_method": {"known_error": "None applies, since it gives no value."}}, "run_times": {"this_property": ["The learned potential PET-OMat, first guess at the structure, which DFT may not use (80 atoms): 17 s on 4 vCPUs (AMD EPYC).", "The learned potential PET-OMat, screening and relaxations of candidate slabs, 5 runs: from 10 s (at most 96 atoms) to 15 min (at most 200 atoms, 7 faces) on 16 vCPUs, summing to 26 min.", "r²SCAN+U relaxation in a fixed cell, 2 runs (4 k-points, spin-polarised, cell with vacuum): 14 min (240 atoms, 6 steps) and 21 min (160 atoms, 18 steps) on 32 vCPUs (AMD EPYC).", "r²SCAN+U relaxation in a fixed cell, 7 runs (spin-polarised): from 3.2 min (80 atoms, 12 k-points, 6 steps) to 30 min (160 atoms, 4 k-points, cell with vacuum, 18 steps) on 16 vCPUs (AMD EPYC), summing to 74 min.", "r²SCAN+U single point, 11 runs (spin-polarised): from 48 s (80 atoms, 12 k-points) to 12 min (240 atoms, 4 k-points, cell with vacuum) on 16 vCPUs (AMD EPYC), summing to 39 min.", "r²SCAN+U single point with band energies, 2 runs (spin-polarised): 34 s (80 atoms, 8 k-points, bands at 1 k-point) and 34 min (240 atoms, 4 k-points, bands at 14 k-points, cell with vacuum) on 16 vCPUs (AMD EPYC).", "HSE06 single point with band energies (80 atoms, 6 k-points, bands at 2 k-points, spin-polarised): 3.4 min on 32 vCPUs (AMD EPYC).", "HSE06 single point, with its SCF unconverged (160 atoms, 2 k-points, spin-polarised, cell with vacuum): 1.7 h on 32 vCPUs (Intel Xeon).", "HSE06 single point, out of memory (160 atoms, 2 k-points, spin-polarised, cell with vacuum): 22 s on 16 vCPUs (AMD EPYC).", "Together these used 122 vCPU-hours.", "These runs were for 5 cuts of its faces together."]}}